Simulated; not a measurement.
{"formula": "Ag2InBS4", "space_group": "I-4", "property": "Seebeck coefficient against doping and temperature", "of": {"carriers": "electrons"}, "method": {"name": "Boltzmann equation at a constant relaxation time, on HSE06's bands with spin–orbit coupling, as our own script fitted them to its levels and r²SCAN's", "program": "The DFT code and BoltzTraP2 26.3.1", "known_error": "In our only tests with gaps over 1 eV in r²SCAN, on three oxides and TiCoSb, whose gaps reach 2.2 eV, it fell short of all 14 measured coefficients, typically by a third."}, "notes": ["BoltzTraP2 interpolated the bands from 207 k-points that symmetry leaves distinct, and misses further points near the edges by about 1 meV.", "Each mass is that of one parabolic band with as many electrons and the same conductivity or Seebeck coefficient.", "The values without an axis are for grains of all orientations side by side.", "While one sign of carrier conducts, the coefficient depends on how the relaxation time changes with energy, and not on its length. The second set of values has scattering in proportion to the density of states, which in doped crystals missed measurements by more, nearly always falling short, and sometimes had the wrong sign.", "The highest power factor is sought among the dopings of 10¹⁷ to 10²¹ per cm³ that give the coefficient the carriers' own sign, and leave the Fermi level within 0.5 eV of the gap.", "Doping only moves the Fermi level in the static crystal's bands, which is crude at 10²¹ per cm³. Phonon drag and polarons are left out, and whether the crystal can be so doped or so heated isn't calculated.", "The remaining notes are on the crystal's structure and ground state.", "r²SCAN puts Cu's and Ag's filled d levels too high, so such a compound's gap is typically 0.6 to 1.1 eV too narrow, and can close."], "caution": "Some of these results are doubtful; see the notes after them.", "values": {"net_doping_per_cm3": [1e+18, 1e+19, 1e+20, 1e+21], "seebeck_coefficient_microvolt_per_K": {"300 K": [-298, -124, -33, null], "600 K": [-389, -201, -66, null], "900 K": [-445, -252, -96, null]}, "seebeck_coefficient_with_scattering_by_density_of_states_microvolt_per_K": {"300 K": [-247, -85, -12, null], "600 K": [-334, -150, -27, null], "900 K": [-386, -195, -44, null]}, "seebeck_coefficient_by_axis_microvolt_per_K": {"a": {"300 K": [-298, -124, -33, null], "600 K": [-389, -201, -66, null], "900 K": [-445, -252, -96, null]}, "c": {"300 K": [-298, -124, -33, null], "600 K": [-389, -200, -66, null], "900 K": [-445, -252, -96, null]}}, "conductivity_over_relaxation_time_1e18_per_ohm_m_s": {"300 K": [0.12, 1.2, 9.5, null], "600 K": [0.12, 1.1, 9.3, null], "900 K": [0.11, 1.1, 8.9, null]}, "conductivity_over_relaxation_time_by_axis_1e18_per_ohm_m_s": {"a": {"300 K": [0.12, 1.2, 9.4, null], "600 K": [0.11, 1.1, 9.2, null], "900 K": [0.11, 1.0, 8.8, null]}, "c": {"300 K": [0.13, 1.2, 9.7, null], "600 K": [0.12, 1.2, 9.5, null], "900 K": [0.11, 1.1, 9.1, null]}}, "fermi_level_above_the_conduction_band_bottom_eV": {"300 K": [-0.02, 0.07, 0.31, null], "600 K": [-0.1, 0.04, 0.3, null], "900 K": [-0.21, -0.01, 0.28, null]}, "conductivity_mass_in_electron_masses": {"300 K": [0.23, 0.24, 0.3, null], "600 K": [0.24, 0.25, 0.3, null], "900 K": [0.26, 0.27, 0.32, null]}, "seebeck_mass_in_electron_masses": {"300 K": [0.22, 0.22, 0.24, null], "600 K": [0.22, 0.22, 0.24, null], "900 K": [0.23, 0.23, 0.25, null]}, "highest_power_factor_over_relaxation_time_1e10_W_per_m_K2_s": {"300 K": 1.9, "600 K": 5.0, "900 K": 8.8}, "doping_at_that_power_factor_per_cm3": {"300 K": 9e+18, "600 K": 2e+19, "900 K": 5e+19}, "seebeck_coefficient_at_that_power_factor_microvolt_per_K": {"300 K": -134, "600 K": -138, "900 K": -140}, "gap_of_these_bands_eV": 2.14}, "structure": {"cell": {"a": 5.657, "c": 10.108}, "sites": [["Ag", "2a", 0, 0, 0], ["Ag", "2c", 0, 0.5, 0.25], ["In", "2b", 0, 0, 0.5], ["B", "2d", 0, 0.5, 0.75], ["S", "8g", 0.1993, 0.2954, 0.6437]], "relaxed_in": "r²SCAN", "starting_structure": "a calculated one, made by putting other elements into a structure from the Materials Project or the Crystallography Open Database and relaxing it with the learned potential PET-OMat"}, "ground_state": {"method": "r²SCAN", "program": "dft", "energy_above_hull_meV_per_atom": 23, "magnetic_order": "none"}, "notes_on_the_results": {"notes": ["The bands are r²SCAN's, corrected by a fit to HSE06's own levels at 49 k-points. Near the edges the fit misses a point that is left out of it by about 2 meV, on average.", "The bands have a gap of 2.14 eV, against a gap of 1.45 eV in r²SCAN with spin–orbit coupling.", "Within 0.3 eV of their bottom, the conduction bands have minima at Γ (one valley).", "A null Seebeck coefficient at one doping is where the Fermi level would lie over 0.5 eV beyond the gap, which wasn't calculated."]}, "run_times": {"this_property": ["r²SCAN+SOC single point with band energies, 3 runs (8 atoms, 4×4×4 k-mesh): from 12 s (bands at 39 k-points) to 27 s (bands at 157 k-points) on 16 vCPUs (AMD EPYC), summing to 51 s.", "r²SCAN+SOC single point with band energies, 3 runs (8 atoms, 4×4×4 k-mesh): from 13 s (bands at 3 k-points) to 18 s (bands at 8 k-points) on 4 vCPUs (AMD EPYC), summing to 48 s.", "Gaussian-process model of a hybrid's correction to the bands, 3 runs: 1 s each on 4 vCPUs (Intel Xeon), summing to 3 s.", "HSE06+SOC single point with band energies, 2 runs (8 atoms, 32 k-points, light settings): 80 s (bands at 18 k-points) and 93 s (bands at 23 k-points) on 16 vCPUs (AMD EPYC).", "BoltzTraP2, band interpolation and Boltzmann transport (8 atoms, 10 bands, 207 irreducible k-points): 5 s on 4 vCPUs (Intel Xeon).", "BoltzTraP2, band interpolation and search for valleys (8 atoms, 10 bands, 207 irreducible k-points): 4 s on 4 vCPUs (Intel Xeon).", "Together these used 64 vCPU-minutes."]}}